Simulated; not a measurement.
{"formula": "Rb4Pd3Br10", "space_group": "I4/mmm", "property": "electric field gradients and quadrupole couplings", "method": {"name": "r²SCAN+rVV10", "program": "dft", "known_error": "In our tests on 74 crystals, none a known magnet or with a U, 83 quadrupole couplings lay typically 10% from the measured ones, but small ones can be far off, and in four salts with nearly degenerate d orbitals Fe's Mössbauer splittings were mostly 1.6 to 3 times too large."}, "notes": ["The gradients are for atoms at rest. Vzz is the tensor's principal value of largest size. A coupling is the size of eQVzz/h, for the isotope's tabulated quadrupole moment Q (Stone, IAEA, INDC(NDS)-0833, 2021). A site's number counts its element's sites in the structure's order.", "The gradients are those of the magnetic state, whose order, uneven filling of the orbitals or slight distortion can give a site a gradient or an asymmetry that the structure's symmetry forbids. Where it makes a site's atoms differ, the largest is given. An NQR line leaves out the hyperfine field of that order, which would split it.", "The remaining notes are on the crystal's structure and ground state.", "Without a U, r²SCAN+rVV10 can turn an insulating oxide or halide with moments into a metal.", "r²SCAN+rVV10 can give a metal moments that are too large, or that the real one lacks, and can choose the wrong order."], "caution": "Some of these results are doubtful; see the notes after them.", "structure": {"cell": {"a": 5.202, "c": 37.316}, "sites": [["Rb", "4e", 0, 0, 0.3003], ["Rb", "4e", 0, 0, 0.4316], ["Pd", "2a", 0, 0, 0], ["Pd", "4e", 0, 0, 0.1394], ["Br", "4c", 0, 0.5, 0], ["Br", "4e", 0, 0, 0.0704], ["Br", "4e", 0, 0, 0.2093], ["Br", "8g", 0, 0.5, 0.1375]], "relaxed_in": "r²SCAN+rVV10", "starting_structure": "a calculated one from the Alexandria database"}, "values": {"sites": {"Rb1": {"Vzz_1e21_V_per_m2": -0.5, "asymmetry": 0.01, "isotope": "87Rb", "quadrupole_coupling_size_MHz": 1.61, "highest_NQR_line_MHz": 0.805}, "Rb2": {"Vzz_1e21_V_per_m2": 0.09, "asymmetry": 0.02, "isotope": "87Rb", "quadrupole_coupling_size_MHz": 0.28, "highest_NQR_line_MHz": 0.14}, "Pd1": {"Vzz_1e21_V_per_m2": null}, "Pd2": {"Vzz_1e21_V_per_m2": null}, "Br1": {"Vzz_1e21_V_per_m2": 48.6, "asymmetry": 0.0, "Vzz_axis": "at right angles to c (towards a neighbouring Pd)", "isotope": "79Br", "quadrupole_coupling_size_MHz": 363, "highest_NQR_line_MHz": 181}, "Br2": {"Vzz_1e21_V_per_m2": 51.3, "asymmetry": 0.0, "Vzz_axis": "along c (towards a neighbouring Pd)", "isotope": "79Br", "quadrupole_coupling_size_MHz": 383, "highest_NQR_line_MHz": 191}, "Br3": {"Vzz_1e21_V_per_m2": 27.0, "asymmetry": 0.0, "Vzz_axis": "along c (towards a neighbouring Pd)", "isotope": "79Br", "quadrupole_coupling_size_MHz": 202, "highest_NQR_line_MHz": 101}, "Br4": {"Vzz_1e21_V_per_m2": 48.5, "asymmetry": 0.04, "Vzz_axis": "at right angles to c (towards a neighbouring Pd)", "isotope": "79Br", "quadrupole_coupling_size_MHz": 362, "highest_NQR_line_MHz": 181}}}, "ground_state": {"method": "r²SCAN+rVV10", "program": "dft", "energy_above_hull_meV_per_atom": 0, "magnetic_order": "antiferromagnetic"}, "notes_on_the_results": {"notes": ["In 10²¹ V/m², Vzz comes out as −1.45 (asymmetry 0.00) at Pd1 and +0.22 (asymmetry 0.01) at Pd2. That isn't given as a value, since it's what is left of large parts that cancel, on which our codes have disagreed.", "By Löwdin's projections, Br1's p orbital along the axis of Vzz holds 1.55 electrons, and the two across it 1.95 each on average; Br2's p orbital along the axis of Vzz holds 1.53 electrons, and the two across it 1.96 each on average; Br4's p orbital along the axis of Vzz holds 1.55 electrons, and the two across it 1.96 each on average. These counts move charge from anions to cations, so they compare only between sites with like neighbours, and to about 0.03 electron. In our tests such counts followed large changes of a gradient, but not always those of about 10%.", "At Rb1 and Rb2, a coarser mesh of k-points may change the gradient by up to a quarter, or by 0.04 × 10²¹ V/m² where it is small."]}, "run_times": {"this_property": ["r²SCAN+rVV10 single point with electric field gradients, 2 runs (34 atoms, spin-polarised): 1.9 min (100 k-points) and 2.1 min (60 k-points) on 16 vCPUs (Intel Xeon).", "r²SCAN+rVV10 single point (34 atoms, 100 k-points, spin-polarised): 3.9 min on 16 vCPUs (Intel Xeon).", "Together these used 2.1 vCPU-hours."]}}